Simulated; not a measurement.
{"formula": "Sr2Pd3Ga", "space_group": "P6_3/mmc", "property": "Bader charges", "method": {"name": "r²SCAN, with Bader's analysis of the density", "program": "our DFT code", "known_error": "In our tests on over 100 crystals, our DFT code's and VASP's mean charges of an element differed by 0.01 e in the median, and by about 0.3 e at most, in perchlorates, where our DFT code's match a calculation with all the electrons."}, "notes": ["A Bader charge is not an oxidation state: in a salt it's usually smaller, and in an alloy it also counts how the atoms share the space.", "Our own script averages the atoms' charges, and gives any maximum of the density on a bond between two like atoms of a non-metal or metalloid to those atoms.", "Electrons between the atoms, as in an electride, count as an atom's unless the density has a maximum there."], "values": {"mean_charges_e": {"Sr": 1.28, "Pd": -0.85, "Ga": 0.0}, "mean_basin_volumes_Å3": {"Sr": 18.0, "Pd": 23.0, "Ga": 18.2}}, "structure": {"cell": {"a": 5.755, "c": 8.583}, "sites": [["Sr", "4f", "1/3", "2/3", 0.0626], ["Pd", "6h", 0.8351, 0.6702, 0.25], ["Ga", "2a", 0, 0, 0]], "relaxed_in": "r²SCAN", "starting_structure": "a calculated one from the Alexandria database"}, "ground_state": {"method": "r²SCAN", "program": "our DFT code", "energy_above_hull_meV_per_atom": 54, "magnetic_order": "none"}, "repeats": [{"of": "Bader's analysis", "report": ["The program critic2 divided VASP's r²SCAN density of our DFT code's structure among the atoms by Bader's method.", "Bader charges, in e, as each element's mean: Sr +1.27, Pd −0.85 and Ga +0.00."]}], "run_times": {"this_property": ["Our DFT code, r²SCAN single point with Bader charges (12 atoms, 486 k-points): 28 s on 4 vCPUs (AMD EPYC)."]}}